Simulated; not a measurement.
{"formula": "FeAl2", "space_group": "Cmcm", "property": "orbital make-up of the electronic states", "method": {"name": "r²SCAN, with Löwdin's projections of the states", "program": "our DFT code", "known_error": "In our tests on 61 crystals, our DFT code and VASP agreed within 0.05 eV on a centre and 1 point on a share nine times in ten, but another choice of orbitals often changes a share by 10 to 60% of itself, and typically moves a centre by 0.1 eV, or by 0.3 for an early metal's d and 0.7 for a metal's p."}, "notes": ["Our DFT code projects the states on free atoms' orbitals, made orthogonal by Löwdin's method, and our own script averages over energy, so counts and shares are approximate.", "A shell's centre is the mean energy of the middle 80% of its filled states, over all its element's atoms, and its marks are the means around their 10% and 90% points. Its count includes its share of the bonds, so a formally empty shell has one too.", "Energies are from the Fermi level, and states are counted down to −12 eV, or −17 for Al 3p. A shell may have gaps between its marks, so its centre is a mean and needn't be a level. Weight in a distant band can pull a mark far out, and the centre too.", "Densities of states are of both spins, and are converged to about 5%, except beside narrow peaks and in dips. Those at the Fermi level are averaged over about 0.1 eV, so beside a steep edge they take in its tail.", "The rest of the states lies in shells that aren't named, such as most elements' outer s, or in no orbital, as between the atoms. Most metals' empty p shells aren't projected on, so their neighbours' counts and shares take in part of that weight.", "The remaining notes are on the crystal's structure and ground state.", "r²SCAN puts the magnetic metals Cr, Fe and Co too low in energy beside many of their compounds, so one that has been made can seem unstable, most of all where that element is among its competing phases.", "r²SCAN can give a metal moments that are too large, or that the real one lacks, and can choose the wrong order."], "structure": {"cell": {"a": 3.44, "b": 12.038, "c": 3.838}, "sites": [["Fe", "4c", 0, 0.0948, 0.25], ["Al", "4c", 0, 0.4281, 0.25], ["Al", "4c", 0, 0.7474, 0.25]], "relaxed_in": "r²SCAN", "starting_structure": "a calculated one from the Alexandria database"}, "values": {"filled_shells": {"Fe 3d": {"electrons_per_atom": 7.0, "centre_eV": -2.48, "lower_mark_eV": -4.3, "upper_mark_eV": -1.0}, "Al 3p": {"electrons_per_atom": 2.3, "centre_eV": -4.58, "lower_mark_eV": -8.9, "upper_mark_eV": -1.4}}, "states_at_the_fermi_level_per_eV_per_atom": 0.22, "mean_states_per_eV_per_atom_in_ranges_from_the_fermi_level": {"−1.5 to 0 eV": 0.49, "−0.3 to 0 eV": 0.21, "0 to 0.3 eV": 0.28, "0 to 1.5 eV": 0.57}, "shares_at_the_fermi_level_percent": {"Fe 3d": 55, "Al 3p": 34, "the rest": 11}, "states_at_the_fermi_level_per_eV_per_atom_of_its_element": {"Fe 3d": 0.37, "Al 3p": 0.12}}, "ground_state": {"method": "r²SCAN", "program": "our DFT code", "energy_above_hull_meV_per_atom": 57, "magnetic_order": "ferromagnetic"}, "notes_on_the_results": {"notes": ["Within 1.5 eV of the Fermi level the density of states, per eV and atom and averaged over about 0.1 eV, is highest (1.01) at +1.35 eV. Within 1.5 eV of the Fermi level it is lowest (0.20) at −0.30 eV.", "The remaining notes are on the crystal's structure and ground state.", "The crystal lies 57 meV per atom above another structure of this formula, one built by analogy with a form of RuAl₂, in space group I4/mmm."]}, "run_times": {"this_property": ["Our DFT code, r²SCAN single point with density of states (6 atoms, 1,089 k-points, 6,800-point k-mesh for the density of states, spin-polarised): 39 s on 16 vCPUs (AMD EPYC)."]}}